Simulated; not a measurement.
{"formula": "BaZr(BO3)2", "space_group": "R-3", "property": "point defect", "of": {"defect": "K on Ba's site"}, "method": {"name": "HSE06 supercell at one k-point, with the atoms held where r²SCAN left them after a search in PBEsol, and corrected for its size", "program": "VASP 6.6.1, with our DFT code for the band gap and the permittivities, and pydefect 0.10.1 for the correction", "known_error": "Only two deep acceptors' levels were checked, which were 0.06 and 0.13 eV deeper than measured; it binds localised holes less deeply than our study in r²SCAN, by up to 2 eV in the widest gaps."}, "notes": ["Charges from +1 to −1 were calculated, in a supercell of 60 atoms whose images lie 9.7 Å apart. There, at one mean-value k-point, away from Γ, VASP relaxed eight defect structures with PBEsol, and then, with r²SCAN, the best at each charge that the defect held. A relaxation stops, often at its first step in the second functional, once it is predicted to gain under 4 meV more in the first or 8 meV in the second, and that gain is counted. One that runs out of steps may have up to 50 meV left. The size correction (after Kumagai and Oba) uses a static permittivity of 13.1 to 14.2 by axis.", "Only the nearest neighbours are listed, so longer bonds may be left out.", "The remaining notes are on the crystal's structure and ground state.", "The gap in r²SCAN is typically 20 to 30% too narrow, by our tests."], "caution": "Some of these results are doubtful; see the notes after them.", "structure": {"cell": {"a": 5.182, "c": 16.957}, "sites": [["Ba", "3a", 0, 0, 0], ["Zr", "3b", 0, 0, 0.5], ["B", "6c", 0, 0, 0.2384], ["O", "18f", 0.0345, 0.4619, 0.9066]], "relaxed_in": "r²SCAN", "starting_structure": "a calculated one from the Alexandria database"}, "values": {"host_band_gap_eV": 6.05, "stable_charges": [0, -1], "further_charges_may_be_stable": true, "transition_levels": [{"charges": "0/-1", "above_valence_band_eV": null, "below_conduction_band_eV": null}]}, "ground_state": {"method": "r²SCAN", "program": "our DFT code", "energy_above_hull_meV_per_atom": 0, "magnetic_order": "none"}, "notes_on_the_results": {"notes": ["VASP then ran HSE06 on two of the defect's structures and on the perfect cell, with the atoms held. Those are the states that were stable in r²SCAN or might become so, and the hybrid hasn't tested any other charge. The valence-band top is the perfect cell's highest level, moved by r²SCAN's step from its k-point to the true top, and the gap of 6.1 eV is HSE06's by our DFT code.", "As the Fermi level rises through the gap, the defect's charge goes from 0 to −1. (0/−1) isn't settled: at a charge of 0, the study in r²SCAN, with self-interaction taken out, traps its hole, and the hybrid binds it less than that study does, and by under 0.6 eV if at all, on a structure from that study. It isn't known whether the defect can turn positive.", "Counting from the valence-band top, the study from r²SCAN's energies, in the same gap, has (0/−1) at 1.18 eV. That study's energy at a charge of 0 isn't plain r²SCAN's, whose self-interaction tends to spread a carrier. The trapped hole's energy is taken from its orbital, as calculated in the same structure without that carrier.", "At a charge of −1, it has 12 O at 2.84 to 3.35 Å and 6 B at 3.42 Å, where Ba had 12 O at 2.80 to 3.29 Å and 6 B at 3.40 Å.", "With self-interaction taken out, the study in r²SCAN traps a hole 1.18 eV from the valence-band top, at a charge of 0. Methods can differ by half an eV or more on such a carrier, even on one structure.", "These further numbers aren't settled. A state at a charge of 0 isn't counted, since a carrier is bound less than in r²SCAN with its self-interaction taken out. If it is counted, then by HSE06's own states, at 0 and −1, (0/−1) lies 0.52 eV above the valence-band top.", "No starting structure put a second hole into the first one's distortion, so a state with two may lie lower than any here, which would deepen its level or add one.", "HSE06 often makes so wide a gap too narrow, by a few tenths of an eV or, in the widest, by over 2 eV, so levels may lie further from one edge or both than is given, and one just inside the true gap may be missed.", "Another form of this crystal is 1 meV per atom lower, so this one may be unstable to a distortion that this supercell can't hold."]}, "run_times": {"this_property": ["Our DFT code, r²SCAN single point (10 atoms, 81 k-points): 5 s on 4 vCPUs (Intel Xeon).", "Our DFT code, HSE06 single point with band energies (10 atoms, 50 k-points, bands at 1 k-point): 13 s on 16 vCPUs (Intel Xeon).", "Our DFT code, r²SCAN single point with band energies (10 atoms, 196 k-points, bands at 4 k-points): 8 s on 4 vCPUs (Intel Xeon).", "Our DFT code, r²SCAN DFPT Γ-point phonons, permittivity and Born charges with their ground state (10 atoms, 81 k-points, further k-points of its own for the field's response): 11 s on 16 vCPUs (AMD EPYC).", "pydefect, finite-size charge corrections, 17 runs: 2 to 3 s each on 4 vCPUs, summing to 43 s.", "Its runs, timed or not, include those on the perfect crystal, and the semilocal search for the defect's structures."]}}